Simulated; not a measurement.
{"formula": "ScTiTaO6", "space_group": "P4_2nm", "property": "second-order optical susceptibility", "method": {"name": "r²SCAN perturbation theory to third order, for the electrons at low frequency with the ions held", "program": "The DFT code, with our own scripts for the figures over directions", "known_error": "In our tests on 17 crystals with gaps over 1.5 eV in r²SCAN, a main entry was typically 15% from the one measured with infrared light and at worst 3 times it, in NaNO₂, and small entries were far rougher."}, "notes": ["The response has local fields but no excitons, and keeps r²SCAN's own gap, which is about 2.8 eV on its k-mesh, though a mesh can miss the band edges.", "d is half of χ⁽²⁾, in Voigt's notation with x, y and z along a, b and c. Symmetry, and Kleinman's at low frequency, gives the entries that aren't listed, and all change sign in the inverted crystal.", "A powder's d is Kurtz and Perry's root mean square over orientations, which ignores phase matching. The largest d is a size, without its sign.", "Miller's ratio is the powder's d over the cube of the mean linear susceptibility.", "The values leave out spin–orbit coupling.", "The remaining notes are on the crystal's structure and ground state.", "The gap in r²SCAN is typically 20 to 30% too narrow, by our tests."], "caution": "Some of these results are doubtful; see the notes after them.", "values": {"powder_d_pm_per_V": 2.8, "largest_d_with_pump_and_harmonic_polarised_alike_pm_per_V": 3.15, "light_polarised_for_that_d": "at θ = 58° from z, at any φ", "d_pm_per_V": {"d31": -2.99, "d33": 1.79}, "refractive_indices_for_light_polarised": {"across c": 2.303, "along c": 2.434}, "miller_ratio_pm_per_V": 0.031}, "structure": {"cell": {"a": 4.706, "c": 9.213}, "sites": [["Sc", "2a", 0, 0, 0], ["Ti", "2a", 0, 0, 0.3316], ["Ta", "2a", 0, 0, 0.666], ["O", "4c", 0.1869, 0.1869, 0.4964], ["O", "4c", 0.1999, 0.1999, 0.175], ["O", "4c", 0.2024, 0.2024, 0.8216]], "relaxed_in": "r²SCAN", "starting_structure": "a calculated one from the Alexandria database"}, "ground_state": {"method": "r²SCAN", "program": "dft", "energy_above_hull_meV_per_atom": 28, "magnetic_order": "none"}, "notes_on_the_results": {"notes": ["A polar vibration, at 8i cm⁻¹, is too near zero to tell whether the crystal would distort."]}, "run_times": {"this_property": ["r²SCAN DFPT Raman tensors and χ⁽²⁾ with their ground state (18 atoms, 75 k-points, further k-points of its own for the field's response): 2.0 min on 16 vCPUs (Intel Xeon)."]}}